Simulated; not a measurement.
{"formula": "Mn5Ru6Ge", "space_group": "Cmmm", "property": "Bader charges", "method": {"name": "r²SCAN, with Bader's analysis of the density", "program": "our DFT code", "known_error": "In our tests on over 100 crystals, our DFT code's and VASP's mean charges of an element differed by 0.01 e in the median, and by about 0.3 e at most, in perchlorates, where our DFT code's match a calculation with all the electrons."}, "notes": ["Sites are numbered by element in the order of the structure's list, and are given only where an element's atoms differ by 0.05 e or more.", "A Bader charge is not an oxidation state: in a salt it's usually smaller, and in an alloy it also counts how the atoms share the space.", "Our own script averages the atoms' charges, and gives any maximum of the density on a bond between two like atoms of a non-metal or metalloid to those atoms.", "Electrons between the atoms, as in an electride, count as an atom's unless the density has a maximum there.", "The remaining notes are on the crystal's structure and ground state.", "r²SCAN can give a metal moments that are too large, or that the real one lacks, and can choose the wrong order.", "r²SCAN's large moments on Mn made several metals' volumes over 5% too large in our tests."], "structure": {"cell": {"a": 4.233, "b": 12.693, "c": 5.981}, "sites": [["Mn", "2a", 0, 0, 0], ["Mn", "4i", 0, 0.3323, 0], ["Mn", "4j", 0, 0.3318, 0.5], ["Ru", "4l", 0, 0.5, 0.2499], ["Ru", "8n", 0, 0.1657, 0.25], ["Ge", "2d", 0, 0, 0.5]], "relaxed_in": "r²SCAN", "starting_structure": "a calculated one from the Alexandria database"}, "values": {"mean_charges_e": {"Mn": 0.72, "Ru": -0.63, "Ge": 0.15}, "charges_of_unlike_sites_e": {"Ru1": -0.59, "Ru2": -0.65}, "mean_basin_volumes_Å3": {"Mn": 10.0, "Ru": 16.4, "Ge": 12.7}}, "ground_state": {"method": "r²SCAN", "program": "our DFT code", "energy_above_hull_meV_per_atom": 4, "magnetic_order": "ferromagnetic"}, "run_times": {"this_property": ["Our DFT code, r²SCAN single point with Bader charges (12 atoms, 540 k-points, spin-polarised): 52 s on 16 vCPUs (Intel Xeon)."]}}